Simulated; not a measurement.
{"molecule": "Ta(OMe)4", "what": "The cross section and rate for the ionisation of tetramethoxotantalum by electrons, with its polarisability, in the gas", "formula": "C4H12O4Ta", "ligands": {"OMe": "methoxo"}, "about": "Each species is calculated as one molecule in vacuum, in its lowest form found. Molecules are chosen to fill series, and some have never been made.", "series": ["The ions of M(OMe)4, in the gas", "The ions of TaX4, in the gas", "The ions of TaCl₄₋ₙ(OMe)ₙ, in the gas", "The ions of Ta(OMe)ₙ, in the gas"], "method": {"structure": "The lowest form found of the neutral, a doublet, from starts that the learned potential OrbMol-v2 proposed. It was relaxed in ωB97X-D3(BJ), in PySCF.", "cross_section": "The binary-encounter-Bethe (BEB) model of Kim and Rudd (Phys. Rev. A 50, 3954), a formula with no fitted constant, on the binding and kinetic energies of Hartree–Fock orbitals from PySCF 2.15.1. Those are in def2-TZVP. The level with the largest share (99%) of the orbital that ωB97X-D3(BJ)'s ion lacks is moved to ωB97M-V's vertical ionisation energy, as is any that lies above that, and the others keep Hartree–Fock's energies, which are often too deep. The rates depend strongly on those levels, so they're rougher than the peak. It's the total over all the ions that a collision gives, but leaves out excitation followed by autoionisation. Orbitals of like energies are listed together. Atoms beyond Ne have that basis uncontracted, and SBKJC core potentials, after Huo and Kim (Chem. Phys. Lett. 319, 576). Ionisation from those cores is left out.", "on_G₀W₀'s_levels": "The same sum, on ωB97X-D3(BJ)'s orbitals in that basis, with their binding energies from PySCF's G₀W₀ (density-fitted, by analytic continuation), and with no level moved. Each estimates a band of the photoelectron spectrum, without spin–orbit coupling, though beyond about 20 eV a real band often breaks up into satellites. Levels that DFT puts deeper than 40 eV only keep DFT's energies, and are marked so. A level's make-up is Löwdin's, in the free atoms' orbitals. Each spin has levels of its own, which only roughly stand for the ion's multiplets.", "dipole_and_polarisability": "ωB97M-V without its VV10 term, in PySCF, with all electrons in x2c-TZVPPall and diffuse functions. The polarisability is the electronic part alone, from the dipole in small static fields."}, "checks_against_measurements": ["On 1 measured peak cross section of a transition metal's compound, BEB on Hartree–Fock's levels is off by 0.30 Å² (2.0%), but that is too few to judge. BEB on G₀W₀'s levels is off by 9.7%.", "The rates, and the cross sections away from the peak, aren't checked.", "On 23 measured first photoelectron bands of transition metals' compounds (mostly closed shells), G₀W₀ is off by a mean of 0.25 eV (2.6%) and at most 0.7 eV, which passes the limit of 5% that was set beforehand. Their deeper levels aren't checked.", "On 16 measured polarisabilities (of hydrides, halides, three metallocenes and OsO4), ωB97M-V is off by a mean of 0.31 Å³ (3.6%), which passes the limit of 6% that was set beforehand, as do its trends. It had no case like this one, so this counts as unchecked."], "vertical_ionisation_energy_eV": {"ωB97M-V": 6.56, "PBE0-D3(BJ)": 6.46, "r²SCAN-D4": 6.41, "B2GP-PLYP-D3(BJ)": 6.31}, "Hartree–Fock_orbitals_[binding_eV,kinetic_eV,electrons]": [[8.2, 42.0, 1, "moved to the ionisation energy"], [11.4, 57.4, 2], [11.9, 51.7, 5], [12.1, 50.7, 3], [12.6, 46.1, 4], [12.9, 44.6, 2], [16.0, 50.6, 4], [16.2, 35.3, 2], [16.6, 37.7, 6], [16.8, 36.2, 6], [17.4, 36.9, 2], [17.7, 46.7, 4], [24.4, 44.0, 4], [24.8, 42.8, 4], [35.5, 71.7, 6], [36.1, 69.9, 2], [48.9, 47.5, 1], [50.6, 46.0, 5], [89.0, 36.0, 2], [306.7, 436.1, 8], [558.8, 794.4, 8]], "BEB_cross_section_Å²": {"8 eV": 0.216, "10 eV": 0.504, "12 eV": 0.788, "15 eV": 2.45, "20 eV": 6.34, "30 eV": 13.1, "50 eV": 19.2, "70 eV": 21.0, "100 eV": 21.1, "200 eV": 17.5, "500 eV": 10.6, "1000 eV": 6.54}, "its_peak": {"eV": 84, "Å²": 21.3}, "BEB_rate_coefficient_for_Maxwellian_electrons_m³_per_s": {"kT = 2 eV": {"value": 7.1e-16, "with_the_methods'_highest_and_lowest_ionisation_energies": [7.1e-16, 8.1e-16]}, "kT = 3 eV": {"value": 4.2e-15, "with_the_methods'_highest_and_lowest_ionisation_energies": [4.2e-15, 4.5e-15]}, "kT = 5 eV": {"value": 2.5e-14, "with_the_methods'_highest_and_lowest_ionisation_energies": [2.5e-14, 2.5e-14]}, "kT = 10 eV": {"value": 1.3e-13, "with_the_methods'_highest_and_lowest_ionisation_energies": [1.3e-13, 1.3e-13]}}, "on_G₀W₀'s_levels": {"G₀W₀_levels_[binding_eV,kinetic_eV,electrons,make-up]": [[6.5, 40.0, 1, "58% Ta 5d, 23% Ta 6s"], [9.9, 61.2, 2, "78% O 2p"], [10.5, 55.5, 5, "71% O 2p"], [10.6, 53.4, 3, "67% O 2p"], [11.3, 48.1, 4, "52% O 2p"], [11.7, 46.6, 2, "44% O 2p, 20% H 1s"], [14.6, 51.0, 4, "49% O 2p, 29% C 2p"], [15.1, 33.7, 3, "50% C 2p, 25% H 1s"], [15.3, 33.5, 1, "48% C 2p, 25% O 2p"], [15.3, 36.3, 10, "43% C 2p, 29% O 2p"], [15.7, 34.8, 2, "39% C 2p, 32% O 2p"], [16.1, 48.1, 4, "48% O 2p, 26% C 2p"], [21.9, 45.4, 8, "36% C 2s, 31% H 1s"], [30.1, 71.6, 7, "64% O 2s"], [30.5, 70.0, 1, "64% O 2s"], [45.1, 46.3, 3, "95% Ta 5p", "DFT's"], [45.6, 46.1, 3, "96% Ta 5p", "DFT's"], [79.6, 36.5, 2, "97% Ta 5s", "DFT's"], [280.7, 435.6, 8, "99% C 1s", "DFT's"], [522.6, 793.8, 8, "100% O 1s", "DFT's"]], "BEB_cross_section_Å²": {"8 eV": 0.241, "10 eV": 0.552, "12 eV": 1.58, "15 eV": 3.84, "20 eV": 9.08, "30 eV": 16.7, "50 eV": 23.3, "70 eV": 25.0, "100 eV": 24.8, "200 eV": 20.2, "500 eV": 12.1, "1000 eV": 7.42}, "its_peak": {"eV": 80, "Å²": 25.2}, "BEB_rate_coefficient_for_Maxwellian_electrons_m³_per_s": {"kT = 2 eV": 1e-15, "kT = 3 eV": 6.2e-15, "kT = 5 eV": 3.5e-14, "kT = 10 eV": 1.7e-13}, "agreement": "Its first level, at 6.49 eV, is 1% below ωB97M-V's vertical ionisation energy without its spin–orbit shift. Its peak is 18% above that on Hartree–Fock's levels, and its rate at kT = 3 eV is 48% above theirs."}, "in_ωB97M-V": {"dipole_moment_D": 1.5, "mean_polarisability_Å³": 17.8}, "atoms_in_ωB97X-D3(BJ)_Å": "Ta 0.000 0.000 0.000; C 1.794 -0.584 -2.492; O 1.179 -0.833 -1.258; H 1.112 -0.825 -3.326; H 2.696 -1.212 -2.594; H 2.094 0.476 -2.585; C -0.033 -2.819 1.409; O -0.501 -1.629 0.838; H 0.452 -2.625 2.382; H 0.697 -3.310 0.743; H -0.878 -3.509 1.575; C -2.271 2.127 -0.171; O -1.619 0.965 0.266; H -3.096 2.372 0.518; H -1.569 2.980 -0.201; H -2.695 1.984 -1.181; C 2.422 1.957 0.222; O 1.082 1.580 0.051; H 3.108 1.219 -0.233; H 2.598 2.937 -0.254; H 2.670 2.046 1.294", "run_times": ["ωB97X-D3(BJ) relaxations of a neutral species, with its vibrations, and its single points in four functionals and with spin–orbit coupling, and its ions at that structure, its Hartree–Fock orbitals and its dipole in small fields, in PySCF (21 atoms): 2,218 s on 16 vCPUs (Intel Xeon).", "ωB97X-D3(BJ) single points of a neutral and its cation, with the neutral's Hartree–Fock orbitals and G0W0 levels, in PySCF (21 atoms): 192 s on 16 vCPUs (AMD EPYC)."]}